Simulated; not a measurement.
{"material": "amorphous Ti₀.₈Ca₀.₂O₁.₈ on GaN", "family": "amorphous insulators on GaN and silicon carbide", "design": {"channel": "GaN", "host": "Ti", "guest": "Ca", "share": 0.2, "nitrogen": 0}, "what": "one periodic stack of amorphous Ti₀.₈Ca₀.₂O₁.₈ and GaN(0001), with two interfaces", "formula": "Ca8Ga120Ti32H18N120O81", "method": "Quenched from the melt with the learned potential PET-MAD, and partly relaxed in r²SCAN with the channel's inner planes held. The barriers use this stack's line-up, HSE06 edges for the channel, and dielectric-dependent PBE0 edges for the vibrating glass. The channel is two mirrored halves, whose backs are capped with hydrogen and face each other across a gap.", "check_against_measurements": {"summary": "Barriers for holes were compared with 18 photoemission values from three groups, mostly of simple oxides on GaN. A change of insulator within one group's values was 0.63 eV off, against 1.03 eV for predicting no change, but among the metal oxides alone it was hardly better than predicting no change. Barriers for electrons failed the same check (1.6 eV off, no better than no change), and oxynitrides, the interface's own dipole and the other properties are unchecked.", "properties": {"barrier for holes": {"bar": "missed, with an error in a change of 0.63 eV, where 0.5 was allowed and predicting no change gives 1.03", "least_change_taken_as_resolved": "0.65 eV"}}, "failed": {"barrier for electrons": "an error in a change of 1.63 eV, against a bar of 0.50 and 1.60 for predicting no change"}}, "known_limit": "Against 12 measured cases on GaN and SiC, ten of this method's conduction edges were within about 0.8 eV, as often high as low. MgO's was about 3 eV too low, and that of an oxide of Al and Ti 1.5 eV too high. So a change in the barrier for electrons between insulators was no better than predicting none.", "caveats": ["By our own rule, a cell is partly crystallised if its cations' strongest Bragg peak is over half a perfect crystal's. Glassy ones have 0.15 to 0.4 of it, and some lie between.", "The hybrid's gaps of these glasses can miss those of real films by about 2 eV either way. Silica's is 9.9 eV against a measured 8.9 (Afanas'ev and Stesmans, 2000), and MgO's barriers on GaN are 2.3 eV for holes and 0.1 for electrons, against a measured 1.2 and 2.8 (Supardan and colleagues, 2019)."], "against_photoemission": "This very pair wasn't compared. In the check's TiO₂ on GaN, the insulator's conduction edge over the channel's valence edge is 0.53 eV above one group's measured value, and the barrier for holes is 0.34 eV above one group's measured value. This design may miss by another amount.", "quench_ps": 13.8, "partly_crystallised": false, "strongest_bragg_peak_of_the_cations": 0.229, "barriers_ev": {"electrons": 0.913, "holes": 0.856}, "r2scan_gap_at_one_k_point_ev": 2.425, "largest_force_left_ev_angstrom": 0.087, "structure_from_learned_potential": {"lattice_angstrom": [[9.567, 5.524, 0.0], [-9.567, 5.524, 0.0], [0.0, 0.0, 46.325]], "sites_fractional": [["Ga", 0.9938, 0.5002, 0.6006], ["Ga", 0.1611, 0.8305, 0.6055], ["Ga", 0.9976, 0.9988, 0.6054], ["Ga", 0.1652, 0.3328, 0.6054], ["Ga", 0.3237, 0.666, 0.607], ["Ga", 0.3274, 0.166, 0.606], ["Ga", 0.4926, 0.5001, 0.6077], ["Ga", 0.6548, 0.8283, 0.6075], ["Ga", 0.4981, 0.0043, 0.6059], ["Ga", 0.6627, 0.3337, 0.6049], ["Ga", 0.8273, 0.6688, 0.6039], ["Ga", 0.8296, 0.1654, 0.604], ["N", 0.1628, 0.6674, 0.5906], ["N", 0.3274, 0.9989, 0.5925], ["N", 0.1626, 0.1652, 0.5913], ["N", 0.3293, 0.5028, 0.5922], ["N", 0.4916, 0.8336, 0.5926], ["N", 0.4954, 0.3344, 0.5925], ["N", 0.6576, 0.6654, 0.5921], ["N", 0.8263, 0.9949, 0.5932], ["N", 0.6652, 0.1691, 0.5906], ["N", 0.8248, 0.5008, 0.5903], ["N", 0.997, 0.8323, 0.5908], ["N", 0.9985, 0.3317, 0.5912], ["Ga", 0.1678, 0.6679, 0.549], ["Ga", 0.3326, 0.9999, 0.5501], ["Ga", 0.1664, 0.1663, 0.5496], ["Ga", 0.3334, 0.5009, 0.5502], ["Ga", 0.4988, 0.8333, 0.5503], ["Ga", 0.4994, 0.334, 0.5501], ["Ga", 0.6647, 0.6664, 0.55], ["Ga", 0.8321, 0.9984, 0.5502], ["Ga", 0.6663, 0.167, 0.5492], ["Ga", 0.8312, 0.5001, 0.5487], ["Ga", 0.0001, 0.8332, 0.5493], ["Ga", 0.0004, 0.3324, 0.5491], ["N", 0.0, 0.5, 0.5358], ["N", 0.1667, 0.8333, 0.5358], ["N", 0.0, 0.0, 0.5358], ["N", 0.1667, 0.3333, 0.5358], ["N", 0.3333, 0.6667, 0.5358], ["N", 0.3333, 0.1667, 0.5358], ["N", 0.5, 0.5, 0.5358], ["N", 0.6667, 0.8333, 0.5358], ["N", 0.5, 0.0, 0.5358], ["N", 0.6667, 0.3333, 0.5358], ["N", 0.8333, 0.6667, 0.5358], ["N", 0.8333, 0.1667, 0.5358], ["Ga", 0.0, 0.5, 0.4935], ["Ga", 0.1667, 0.8333, 0.4935], ["Ga", 0.0, 0.0, 0.4935], ["Ga", 0.1667, 0.3333, 0.4935], ["Ga", 0.3333, 0.6667, 0.4935], ["Ga", 0.3333, 0.1667, 0.4935], ["Ga", 0.5, 0.5, 0.4935], ["Ga", 0.6667, 0.8333, 0.4935], ["Ga", 0.5, 0.0, 0.4935], ["Ga", 0.6667, 0.3333, 0.4935], ["Ga", 0.8333, 0.6667, 0.4935], ["Ga", 0.8333, 0.1667, 0.4935], ["N", 0.1667, 0.6667, 0.4797], ["N", 0.3333, 1.0, 0.4797], ["N", 0.1667, 0.1667, 0.4797], ["N", 0.3333, 0.5, 0.4797], ["N", 0.5, 0.8333, 0.4797], ["N", 0.5, 0.3333, 0.4797], ["N", 0.6667, 0.6667, 0.4797], ["N", 0.8333, 1.0, 0.4797], ["N", 0.6667, 0.1667, 0.4797], ["N", 0.8333, 0.5, 0.4797], ["N", 0.0, 0.8333, 0.4797], ["N", 1.0, 0.3333, 0.4797], ["Ga", 0.1667, 0.6667, 0.4375], ["Ga", 0.3333, 1.0, 0.4375], ["Ga", 0.1667, 0.1667, 0.4375], ["Ga", 0.3333, 0.5, 0.4375], ["Ga", 0.5, 0.8333, 0.4375], ["Ga", 0.5, 0.3333, 0.4375], ["Ga", 0.6667, 0.6667, 0.4375], ["Ga", 0.8333, 1.0, 0.4375], ["Ga", 0.6667, 0.1667, 0.4375], ["Ga", 0.8333, 0.5, 0.4375], ["Ga", 0.0, 0.8333, 0.4375], ["Ga", 1.0, 0.3333, 0.4375], ["N", 0.0, 0.5, 0.4237], ["N", 0.1667, 0.8333, 0.4237], ["N", 0.0, 0.0, 0.4237], ["N", 0.1667, 0.3333, 0.4237], ["N", 0.3333, 0.6667, 0.4237], ["N", 0.3333, 0.1667, 0.4237], ["N", 0.5, 0.5, 0.4237], ["N", 0.6667, 0.8333, 0.4237], ["N", 0.5, 0.0, 0.4237], ["N", 0.6667, 0.3333, 0.4237], ["N", 0.8333, 0.6667, 0.4237], ["N", 0.8333, 0.1667, 0.4237], ["Ga", 0.0, 0.5, 0.3814], ["Ga", 0.1667, 0.8333, 0.3814], ["Ga", 0.0, 0.0, 0.3814], ["Ga", 0.1667, 0.3333, 0.3814], ["Ga", 0.3333, 0.6667, 0.3814], ["Ga", 0.3333, 0.1667, 0.3814], ["Ga", 0.5, 0.5, 0.3814], ["Ga", 0.6667, 0.8333, 0.3814], ["Ga", 0.5, 0.0, 0.3814], ["Ga", 0.6667, 0.3333, 0.3814], ["Ga", 0.8333, 0.6667, 0.3814], ["Ga", 0.8333, 0.1667, 0.3814], ["N", 0.1667, 0.6667, 0.3676], ["N", 0.3333, 1.0, 0.3676], ["N", 0.1667, 0.1667, 0.3676], ["N", 0.3333, 0.5, 0.3676], ["N", 0.5, 0.8333, 0.3676], ["N", 0.5, 0.3333, 0.3676], ["N", 0.6667, 0.6667, 0.3676], ["N", 0.8333, 1.0, 0.3676], ["N", 0.6667, 0.1667, 0.3676], ["N", 0.8333, 0.5, 0.3676], ["N", 0.0, 0.8333, 0.3676], ["N", 1.0, 0.3333, 0.3676], ["H", 0.3333, 1.0, 0.3456], ["H", 0.1667, 0.1667, 0.3456], ["H", 0.3333, 0.5, 0.3456], ["H", 0.5, 0.8333, 0.3456], ["H", 0.6667, 0.6667, 0.3456], ["H", 0.6667, 0.1667, 0.3456], ["H", 0.8333, 0.5, 0.3456], ["H", 0.0, 0.8333, 0.3456], ["H", 1.0, 0.3333, 0.3456], ["Ga", 0.9987, 0.5011, 0.9987], ["Ga", 0.1701, 0.8379, 0.9989], ["Ga", 0.9997, 0.0001, 0.9996], ["Ga", 0.1701, 0.3421, 0.0004], ["Ga", 0.3342, 0.668, 0.9996], ["Ga", 0.3377, 0.1688, 1.0], ["Ga", 0.5037, 0.5023, 0.0012], ["Ga", 0.6648, 0.8356, 0.0012], ["Ga", 0.5008, 0.0004, 0.0021], ["Ga", 0.6691, 0.333, 0.9994], ["Ga", 0.8329, 0.6663, 0.0007], ["Ga", 0.8338, 0.1662, 0.0004], ["N", 0.1658, 0.6685, 0.0123], ["N", 0.3326, 0.0011, 0.0143], ["N", 0.169, 0.1711, 0.0121], ["N", 0.3377, 0.5046, 0.0141], ["N", 0.4961, 0.8324, 0.0154], ["N", 0.5033, 0.3339, 0.0143], ["N", 0.6687, 0.6702, 0.0142], ["N", 0.835, 0.0011, 0.014], ["N", 0.6675, 0.1672, 0.0141], ["N", 0.8337, 0.4992, 0.0137], ["N", 0.0033, 0.8352, 0.0137], ["N", 0.0004, 0.3358, 0.0138], ["Ga", 0.1665, 0.6671, 0.0553], ["Ga", 0.3327, 0.9998, 0.0562], ["Ga", 0.1671, 0.1673, 0.0553], ["Ga", 0.3342, 0.501, 0.0562], ["Ga", 0.4991, 0.8327, 0.0567], ["Ga", 0.5008, 0.3331, 0.0561], ["Ga", 0.6672, 0.6673, 0.0562], ["Ga", 0.8338, 0.0002, 0.056], ["Ga", 0.667, 0.1671, 0.0562], ["Ga", 0.8335, 0.4996, 0.0558], ["Ga", 0.0009, 0.8337, 0.0558], ["Ga", 1.0, 0.3339, 0.0559], ["N", 0.0, 0.5, 0.0699], ["N", 0.1667, 0.8333, 0.0699], ["N", 0.0, 0.0, 0.0699], ["N", 0.1667, 0.3333, 0.0699], ["N", 0.3333, 0.6667, 0.0699], ["N", 0.3333, 0.1667, 0.0699], ["N", 0.5, 0.5, 0.0699], ["N", 0.6667, 0.8333, 0.0699], ["N", 0.5, 0.0, 0.0699], ["N", 0.6667, 0.3333, 0.0699], ["N", 0.8333, 0.6667, 0.0699], ["N", 0.8333, 0.1667, 0.0699], ["Ga", 0.0, 0.5, 0.1121], ["Ga", 0.1667, 0.8333, 0.1121], ["Ga", 0.0, 0.0, 0.1121], ["Ga", 0.1667, 0.3333, 0.1121], ["Ga", 0.3333, 0.6667, 0.1121], ["Ga", 0.3333, 0.1667, 0.1121], ["Ga", 0.5, 0.5, 0.1121], ["Ga", 0.6667, 0.8333, 0.1121], ["Ga", 0.5, 0.0, 0.1121], ["Ga", 0.6667, 0.3333, 0.1121], ["Ga", 0.8333, 0.6667, 0.1121], ["Ga", 0.8333, 0.1667, 0.1121], ["N", 0.1667, 0.6667, 0.1259], ["N", 0.3333, 1.0, 0.1259], ["N", 0.1667, 0.1667, 0.1259], ["N", 0.3333, 0.5, 0.1259], ["N", 0.5, 0.8333, 0.1259], ["N", 0.5, 0.3333, 0.1259], ["N", 0.6667, 0.6667, 0.1259], ["N", 0.8333, 1.0, 0.1259], ["N", 0.6667, 0.1667, 0.1259], ["N", 0.8333, 0.5, 0.1259], ["N", 0.0, 0.8333, 0.1259], ["N", 1.0, 0.3333, 0.1259], ["Ga", 0.1667, 0.6667, 0.1682], ["Ga", 0.3333, 1.0, 0.1682], ["Ga", 0.1667, 0.1667, 0.1682], ["Ga", 0.3333, 0.5, 0.1682], ["Ga", 0.5, 0.8333, 0.1682], ["Ga", 0.5, 0.3333, 0.1682], ["Ga", 0.6667, 0.6667, 0.1682], ["Ga", 0.8333, 1.0, 0.1682], ["Ga", 0.6667, 0.1667, 0.1682], ["Ga", 0.8333, 0.5, 0.1682], ["Ga", 0.0, 0.8333, 0.1682], ["Ga", 1.0, 0.3333, 0.1682], ["N", 0.0, 0.5, 0.182], ["N", 0.1667, 0.8333, 0.182], ["N", 0.0, 0.0, 0.182], ["N", 0.1667, 0.3333, 0.182], ["N", 0.3333, 0.6667, 0.182], ["N", 0.3333, 0.1667, 0.182], ["N", 0.5, 0.5, 0.182], ["N", 0.6667, 0.8333, 0.182], ["N", 0.5, 0.0, 0.182], ["N", 0.6667, 0.3333, 0.182], ["N", 0.8333, 0.6667, 0.182], ["N", 0.8333, 0.1667, 0.182], ["Ga", 0.0, 0.5, 0.2243], ["Ga", 0.1667, 0.8333, 0.2243], ["Ga", 0.0, 0.0, 0.2243], ["Ga", 0.1667, 0.3333, 0.2243], ["Ga", 0.3333, 0.6667, 0.2243], ["Ga", 0.3333, 0.1667, 0.2243], ["Ga", 0.5, 0.5, 0.2243], ["Ga", 0.6667, 0.8333, 0.2243], ["Ga", 0.5, 0.0, 0.2243], ["Ga", 0.6667, 0.3333, 0.2243], ["Ga", 0.8333, 0.6667, 0.2243], ["Ga", 0.8333, 0.1667, 0.2243], ["N", 0.1667, 0.6667, 0.2381], ["N", 0.3333, 1.0, 0.2381], ["N", 0.1667, 0.1667, 0.2381], ["N", 0.3333, 0.5, 0.2381], ["N", 0.5, 0.8333, 0.2381], ["N", 0.5, 0.3333, 0.2381], ["N", 0.6667, 0.6667, 0.2381], ["N", 0.8333, 1.0, 0.2381], ["N", 0.6667, 0.1667, 0.2381], ["N", 0.8333, 0.5, 0.2381], ["N", 0.0, 0.8333, 0.2381], ["N", 1.0, 0.3333, 0.2381], ["H", 0.3333, 1.0, 0.2601], ["H", 0.1667, 0.1667, 0.2601], ["H", 0.3333, 0.5, 0.2601], ["H", 0.5, 0.8333, 0.2601], ["H", 0.6667, 0.6667, 0.2601], ["H", 0.6667, 0.1667, 0.2601], ["H", 0.8333, 0.5, 0.2601], ["H", 0.0, 0.8333, 0.2601], ["H", 1.0, 0.3333, 0.2601], ["O", 0.6751, 0.331, 0.9584], ["O", 0.4794, 0.9824, 0.9624], ["O", 0.5335, 0.4435, 0.8024], ["Ti", 0.1816, 0.3957, 0.8137], ["Ca", 0.5258, 0.0516, 0.8762], ["Ti", 0.2628, 0.6116, 0.8632], ["O", 0.2845, 0.6524, 0.6471], ["O", 0.0002, 0.1005, 0.8345], ["Ti", 0.3828, 0.9033, 0.7237], ["O", 0.0965, 0.4059, 0.7353], ["O", 0.8284, 0.1724, 0.9609], ["O", 0.2269, 0.5764, 0.9009], ["Ti", 0.4727, 0.6798, 0.6723], ["Ca", 0.9032, 0.2051, 0.8749], ["O", 0.6998, 0.9948, 0.8677], ["O", 0.3168, 0.5034, 0.6901], ["O", 0.3485, 0.1842, 0.6461], ["Ti", 0.5779, 0.6035, 0.7342], ["O", 0.0727, 0.0921, 0.7528], ["O", 0.0239, 0.2739, 0.7928], ["O", 0.8627, 0.3878, 0.8058], ["O", 0.6263, 0.8443, 0.9637], ["O", 0.1312, 0.7945, 0.6458], ["O", 0.807, 0.2653, 0.7505], ["Ti", 0.5422, 0.5584, 0.8329], ["O", 0.9115, 0.128, 0.7085], ["O", 0.7491, 0.2554, 0.6949], ["Ca", 0.1, 0.1879, 0.9336], ["Ca", 0.561, 0.2451, 0.7344], ["Ti", 0.9239, 0.2939, 0.718], ["O", 0.4789, 0.5016, 0.6477], ["O", 0.0167, 0.9782, 0.644], ["O", 0.6476, 0.4907, 0.7391], ["Ti", 0.0894, 0.0582, 0.8612], ["O", 0.3288, 0.3195, 0.9153], ["O", 0.9993, 0.9877, 0.9597], ["Ti", 0.1171, 0.8314, 0.8219], ["Ti", 0.8429, 0.3318, 0.661], ["Ti", 0.4095, 0.2667, 0.8188], ["O", 0.2947, 0.8702, 0.801], ["O", 0.3709, 0.1696, 0.9602], ["O", 0.4322, 0.7754, 0.8599], ["Ti", 0.3557, 0.9986, 0.9378], ["Ti", 0.6929, 0.8394, 0.7871], ["Ca", 0.6852, 0.5256, 0.6759], ["O", 0.5993, 0.6528, 0.696], ["O", 0.0041, 0.4156, 0.6849], ["O", 0.9612, 0.6635, 0.8157], ["O", 0.8534, 0.6732, 0.9616], ["O", 0.4455, 0.1208, 0.8323], ["O", 0.1916, 0.3174, 0.644], ["O", 0.0989, 0.8949, 0.8558], ["O", 0.5171, 0.0501, 0.644], ["Ti", 0.3352, 0.7365, 0.7862], ["Ti", 0.4909, 0.1809, 0.6668], ["O", 0.5912, 0.4071, 0.9074], ["O", 0.698, 0.7056, 0.8078], ["Ti", 0.6031, 0.8138, 0.8744], ["O", 0.3591, 0.5237, 0.838], ["O", 0.5203, 0.4844, 0.9623], ["O", 0.9992, 0.8891, 0.7014], ["O", 0.3988, 0.8964, 0.9141], ["Ti", 0.8326, 0.2292, 0.7876], ["Ti", 0.1146, 0.6205, 0.6669], ["O", 0.9698, 0.4984, 0.6397], ["Ti", 0.0484, 0.0747, 0.7151], ["Ti", 0.41, 0.284, 0.8874], ["Ti", 0.8209, 0.2941, 0.937], ["Ti", 0.9854, 0.8217, 0.662], ["O", 0.2751, 0.1967, 0.8571], ["O", 0.9503, 0.7932, 0.9083], ["O", 0.0845, 0.9549, 0.8007], ["O", 0.6898, 0.7727, 0.7515], ["O", 0.8265, 0.1784, 0.6441], ["O", 0.4829, 0.0056, 0.754], ["Ti", 0.473, 0.0599, 0.7958], ["Ti", 0.0424, 0.0936, 0.7932], ["O", 0.0191, 0.0954, 0.8917], ["O", 0.1797, 0.3809, 0.9611], ["O", 0.5151, 0.8052, 0.7953], ["O", 0.7281, 0.2082, 0.9063], ["O", 0.4702, 0.0624, 0.6982], ["Ti", 0.316, 0.3375, 0.67], ["O", 0.6743, 0.338, 0.6461], ["O", 0.3224, 0.7263, 0.7475], ["O", 0.4664, 0.8058, 0.6964], ["O", 0.225, 0.9064, 0.7284], ["O", 0.8238, 0.6964, 0.6433], ["O", 0.9995, 0.4954, 0.9578], ["O", 0.1597, 0.6791, 0.8461], ["O", 0.5567, 0.7685, 0.9112], ["Ti", 0.5165, 0.3473, 0.9429], ["O", 0.6562, 0.1125, 0.8016], ["O", 0.4946, 0.3195, 0.6899], ["O", 0.8698, 0.477, 0.8649], ["O", 0.2025, 0.2059, 0.6976], ["O", 0.4068, 0.129, 0.9055], ["Ca", 0.6519, 0.0086, 0.6769], ["O", 0.6033, 0.8104, 0.6464], ["Ti", 0.2614, 0.5498, 0.725], ["Ti", 0.1423, 0.4911, 0.9373], ["Ca", 0.7833, 0.5641, 0.7824], ["O", 0.1817, 0.6712, 0.7037], ["O", 0.3242, 0.6679, 0.9587], ["Ti", 0.0528, 0.7482, 0.7197], ["O", 0.3949, 0.5323, 0.7448], ["O", 0.003, 0.3384, 0.9176], ["O", 0.2431, 0.2631, 0.8044], ["O", 0.6533, 0.6823, 0.8625], ["O", 0.5148, 0.3973, 0.8528], ["O", 0.9592, 0.6672, 0.7493], ["O", 0.2187, 0.5541, 0.7944], ["Ca", 0.7777, 0.5974, 0.8875], ["Ti", 0.9879, 0.8245, 0.9441], ["O", 0.1795, 0.8696, 0.9567], ["Ti", 0.9757, 0.5167, 0.8358], ["Ti", 0.4836, 0.8154, 0.9413], ["O", 0.0875, 0.417, 0.8455], ["O", 0.9564, 0.6485, 0.6851], ["O", 0.4533, 0.2006, 0.7819], ["O", 0.8419, 0.0208, 0.7872]]}, "structure_after_r2scan": {"lattice_angstrom": [[9.567, 5.524, 0.0], [-9.567, 5.524, 0.0], [0.0, 0.0, 46.325]], "sites_fractional": [["Ga", 0.9962, 0.5003, 0.6012], ["Ga", 0.1635, 0.8299, 0.6056], ["Ga", 0.0001, 0.9979, 0.6059], ["Ga", 0.1679, 0.3324, 0.6056], ["Ga", 0.3258, 0.665, 0.6072], ["Ga", 0.3306, 0.1657, 0.6063], ["Ga", 0.4966, 0.4997, 0.6076], ["Ga", 0.6575, 0.8276, 0.6076], ["Ga", 0.5003, 0.0032, 0.6057], ["Ga", 0.6661, 0.3326, 0.6052], ["Ga", 0.8305, 0.6688, 0.6045], ["Ga", 0.8322, 0.1642, 0.6039], ["N", 0.1648, 0.6668, 0.5907], ["N", 0.3297, 0.9987, 0.5926], ["N", 0.1652, 0.1647, 0.5917], ["N", 0.3324, 0.5021, 0.5925], ["N", 0.494, 0.8323, 0.5927], ["N", 0.4987, 0.3336, 0.5927], ["N", 0.6611, 0.6652, 0.5923], ["N", 0.829, 0.994, 0.5932], ["N", 0.6679, 0.1683, 0.5907], ["N", 0.8273, 0.5005, 0.5906], ["N", 0.9995, 0.8321, 0.5909], ["N", 0.001, 0.3319, 0.5914], ["Ga", 0.1678, 0.6678, 0.5491], ["Ga", 0.3328, 0.9999, 0.5501], ["Ga", 0.1667, 0.1662, 0.5498], ["Ga", 0.3337, 0.5008, 0.5503], ["Ga", 0.499, 0.833, 0.5504], ["Ga", 0.4999, 0.3339, 0.5502], ["Ga", 0.6653, 0.6664, 0.5501], ["Ga", 0.8325, 0.9982, 0.5502], ["Ga", 0.6666, 0.167, 0.5492], ["Ga", 0.8315, 0.5001, 0.5489], ["Ga", 0.0003, 0.8332, 0.5494], ["Ga", 0.0008, 0.3326, 0.5492], ["N", 0.0, 0.5, 0.5358], ["N", 0.1667, 0.8333, 0.5358], ["N", 0.0, 0.0, 0.5358], ["N", 0.1667, 0.3333, 0.5358], ["N", 0.3333, 0.6667, 0.5358], ["N", 0.3333, 0.1667, 0.5358], ["N", 0.5, 0.5, 0.5358], ["N", 0.6667, 0.8333, 0.5358], ["N", 0.5, 0.0, 0.5358], ["N", 0.6667, 0.3333, 0.5358], ["N", 0.8333, 0.6667, 0.5358], ["N", 0.8333, 0.1667, 0.5358], ["Ga", 0.0, 0.5, 0.4935], ["Ga", 0.1667, 0.8333, 0.4935], ["Ga", 0.0, 0.0, 0.4935], ["Ga", 0.1667, 0.3333, 0.4935], ["Ga", 0.3333, 0.6667, 0.4935], ["Ga", 0.3333, 0.1667, 0.4935], ["Ga", 0.5, 0.5, 0.4935], ["Ga", 0.6667, 0.8333, 0.4935], ["Ga", 0.5, 0.0, 0.4935], ["Ga", 0.6667, 0.3333, 0.4935], ["Ga", 0.8333, 0.6667, 0.4935], ["Ga", 0.8333, 0.1667, 0.4935], ["N", 0.1667, 0.6667, 0.4797], ["N", 0.3333, 1.0, 0.4797], ["N", 0.1667, 0.1667, 0.4797], ["N", 0.3333, 0.5, 0.4797], ["N", 0.5, 0.8333, 0.4797], ["N", 0.5, 0.3333, 0.4797], ["N", 0.6667, 0.6667, 0.4797], ["N", 0.8333, 1.0, 0.4797], ["N", 0.6667, 0.1667, 0.4797], ["N", 0.8333, 0.5, 0.4797], ["N", 0.0, 0.8333, 0.4797], ["N", 1.0, 0.3333, 0.4797], ["Ga", 0.1667, 0.6667, 0.4375], ["Ga", 0.3333, 1.0, 0.4375], ["Ga", 0.1667, 0.1667, 0.4375], ["Ga", 0.3333, 0.5, 0.4375], ["Ga", 0.5, 0.8333, 0.4375], ["Ga", 0.5, 0.3333, 0.4375], ["Ga", 0.6667, 0.6667, 0.4375], ["Ga", 0.8333, 1.0, 0.4375], ["Ga", 0.6667, 0.1667, 0.4375], ["Ga", 0.8333, 0.5, 0.4375], ["Ga", 0.0, 0.8333, 0.4375], ["Ga", 1.0, 0.3333, 0.4375], ["N", 0.0, 0.5, 0.4237], ["N", 0.1667, 0.8333, 0.4237], ["N", 0.0, 0.0, 0.4237], ["N", 0.1667, 0.3333, 0.4237], ["N", 0.3333, 0.6667, 0.4237], ["N", 0.3333, 0.1667, 0.4237], ["N", 0.5, 0.5, 0.4237], ["N", 0.6667, 0.8333, 0.4237], ["N", 0.5, 0.0, 0.4237], ["N", 0.6667, 0.3333, 0.4237], ["N", 0.8333, 0.6667, 0.4237], ["N", 0.8333, 0.1667, 0.4237], ["Ga", 0.0, 0.5, 0.3814], ["Ga", 0.1667, 0.8333, 0.3814], ["Ga", 0.0, 0.0, 0.3814], ["Ga", 0.1667, 0.3333, 0.3814], ["Ga", 0.3333, 0.6667, 0.3814], ["Ga", 0.3333, 0.1667, 0.3814], ["Ga", 0.5, 0.5, 0.3814], ["Ga", 0.6667, 0.8333, 0.3814], ["Ga", 0.5, 0.0, 0.3814], ["Ga", 0.6667, 0.3333, 0.3814], ["Ga", 0.8333, 0.6667, 0.3814], ["Ga", 0.8333, 0.1667, 0.3814], ["N", 0.1667, 0.6667, 0.3676], ["N", 0.3333, 1.0, 0.3676], ["N", 0.1667, 0.1667, 0.3676], ["N", 0.3333, 0.5, 0.3676], ["N", 0.5, 0.8333, 0.3676], ["N", 0.5, 0.3333, 0.3676], ["N", 0.6667, 0.6667, 0.3676], ["N", 0.8333, 1.0, 0.3676], ["N", 0.6667, 0.1667, 0.3676], ["N", 0.8333, 0.5, 0.3676], ["N", 0.0, 0.8333, 0.3676], ["N", 1.0, 0.3333, 0.3676], ["H", 0.3333, 1.0, 0.3456], ["H", 0.1667, 0.1667, 0.3456], ["H", 0.3333, 0.5, 0.3456], ["H", 0.5, 0.8333, 0.3456], ["H", 0.6667, 0.6667, 0.3456], ["H", 0.6667, 0.1667, 0.3456], ["H", 0.8333, 0.5, 0.3456], ["H", 0.0, 0.8333, 0.3456], ["H", 1.0, 0.3333, 0.3456], ["Ga", 0.0008, 0.5002, 0.9983], ["Ga", 0.1722, 0.8377, 0.9991], ["Ga", 0.0017, 0.0006, 0.9995], ["Ga", 0.1716, 0.3398, 0.0004], ["Ga", 0.3356, 0.6669, 0.9998], ["Ga", 0.3397, 0.1678, 0.9998], ["Ga", 0.5055, 0.5013, 0.0009], ["Ga", 0.6665, 0.8351, 0.0016], ["Ga", 0.5025, 0.9995, 0.0022], ["Ga", 0.6714, 0.3319, 0.9994], ["Ga", 0.8348, 0.6658, 0.0005], ["Ga", 0.8352, 0.1658, 0.0005], ["N", 0.1672, 0.6678, 0.0123], ["N", 0.3349, 0.0007, 0.0143], ["N", 0.1712, 0.1701, 0.0123], ["N", 0.3392, 0.5033, 0.0141], ["N", 0.4974, 0.8317, 0.0156], ["N", 0.5052, 0.333, 0.0143], ["N", 0.6705, 0.6692, 0.0142], ["N", 0.8369, 0.0009, 0.014], ["N", 0.669, 0.1662, 0.0143], ["N", 0.836, 0.4989, 0.0135], ["N", 0.0049, 0.8353, 0.0136], ["N", 0.0027, 0.3355, 0.0137], ["Ga", 0.1665, 0.6669, 0.0552], ["Ga", 0.333, 0.9999, 0.0562], ["Ga", 0.1674, 0.1672, 0.0553], ["Ga", 0.3344, 0.5008, 0.0561], ["Ga", 0.4991, 0.8328, 0.0567], ["Ga", 0.5009, 0.333, 0.056], ["Ga", 0.6673, 0.667, 0.0561], ["Ga", 0.8341, 0.0003, 0.056], ["Ga", 0.667, 0.167, 0.0562], ["Ga", 0.8338, 0.4995, 0.0556], ["Ga", 0.001, 0.8338, 0.0557], ["Ga", 0.0003, 0.334, 0.0557], ["N", 0.0, 0.5, 0.0699], ["N", 0.1667, 0.8333, 0.0699], ["N", 0.0, 0.0, 0.0699], ["N", 0.1667, 0.3333, 0.0699], ["N", 0.3333, 0.6667, 0.0699], ["N", 0.3333, 0.1667, 0.0699], ["N", 0.5, 0.5, 0.0699], ["N", 0.6667, 0.8333, 0.0699], ["N", 0.5, 0.0, 0.0699], ["N", 0.6667, 0.3333, 0.0699], ["N", 0.8333, 0.6667, 0.0699], ["N", 0.8333, 0.1667, 0.0699], ["Ga", 0.0, 0.5, 0.1121], ["Ga", 0.1667, 0.8333, 0.1121], ["Ga", 0.0, 0.0, 0.1121], ["Ga", 0.1667, 0.3333, 0.1121], ["Ga", 0.3333, 0.6667, 0.1121], ["Ga", 0.3333, 0.1667, 0.1121], ["Ga", 0.5, 0.5, 0.1121], ["Ga", 0.6667, 0.8333, 0.1121], ["Ga", 0.5, 0.0, 0.1121], ["Ga", 0.6667, 0.3333, 0.1121], ["Ga", 0.8333, 0.6667, 0.1121], ["Ga", 0.8333, 0.1667, 0.1121], ["N", 0.1667, 0.6667, 0.1259], ["N", 0.3333, 1.0, 0.1259], ["N", 0.1667, 0.1667, 0.1259], ["N", 0.3333, 0.5, 0.1259], ["N", 0.5, 0.8333, 0.1259], ["N", 0.5, 0.3333, 0.1259], ["N", 0.6667, 0.6667, 0.1259], ["N", 0.8333, 1.0, 0.1259], ["N", 0.6667, 0.1667, 0.1259], ["N", 0.8333, 0.5, 0.1259], ["N", 0.0, 0.8333, 0.1259], ["N", 1.0, 0.3333, 0.1259], ["Ga", 0.1667, 0.6667, 0.1682], ["Ga", 0.3333, 1.0, 0.1682], ["Ga", 0.1667, 0.1667, 0.1682], ["Ga", 0.3333, 0.5, 0.1682], ["Ga", 0.5, 0.8333, 0.1682], ["Ga", 0.5, 0.3333, 0.1682], ["Ga", 0.6667, 0.6667, 0.1682], ["Ga", 0.8333, 1.0, 0.1682], ["Ga", 0.6667, 0.1667, 0.1682], ["Ga", 0.8333, 0.5, 0.1682], ["Ga", 0.0, 0.8333, 0.1682], ["Ga", 1.0, 0.3333, 0.1682], ["N", 0.0, 0.5, 0.182], ["N", 0.1667, 0.8333, 0.182], ["N", 0.0, 0.0, 0.182], ["N", 0.1667, 0.3333, 0.182], ["N", 0.3333, 0.6667, 0.182], ["N", 0.3333, 0.1667, 0.182], ["N", 0.5, 0.5, 0.182], ["N", 0.6667, 0.8333, 0.182], ["N", 0.5, 0.0, 0.182], ["N", 0.6667, 0.3333, 0.182], ["N", 0.8333, 0.6667, 0.182], ["N", 0.8333, 0.1667, 0.182], ["Ga", 0.0, 0.5, 0.2243], ["Ga", 0.1667, 0.8333, 0.2243], ["Ga", 0.0, 0.0, 0.2243], ["Ga", 0.1667, 0.3333, 0.2243], ["Ga", 0.3333, 0.6667, 0.2243], ["Ga", 0.3333, 0.1667, 0.2243], ["Ga", 0.5, 0.5, 0.2243], ["Ga", 0.6667, 0.8333, 0.2243], ["Ga", 0.5, 0.0, 0.2243], ["Ga", 0.6667, 0.3333, 0.2243], ["Ga", 0.8333, 0.6667, 0.2243], ["Ga", 0.8333, 0.1667, 0.2243], ["N", 0.1667, 0.6667, 0.2381], ["N", 0.3333, 1.0, 0.2381], ["N", 0.1667, 0.1667, 0.2381], ["N", 0.3333, 0.5, 0.2381], ["N", 0.5, 0.8333, 0.2381], ["N", 0.5, 0.3333, 0.2381], ["N", 0.6667, 0.6667, 0.2381], ["N", 0.8333, 1.0, 0.2381], ["N", 0.6667, 0.1667, 0.2381], ["N", 0.8333, 0.5, 0.2381], ["N", 0.0, 0.8333, 0.2381], ["N", 1.0, 0.3333, 0.2381], ["H", 0.3333, 1.0, 0.2601], ["H", 0.1667, 0.1667, 0.2601], ["H", 0.3333, 0.5, 0.2601], ["H", 0.5, 0.8333, 0.2601], ["H", 0.6667, 0.6667, 0.2601], ["H", 0.6667, 0.1667, 0.2601], ["H", 0.8333, 0.5, 0.2601], ["H", 0.0, 0.8333, 0.2601], ["H", 1.0, 0.3333, 0.2601], ["O", 0.6787, 0.3258, 0.9589], ["O", 0.4817, 0.978, 0.9625], ["O", 0.5564, 0.4439, 0.8028], ["Ti", 0.1889, 0.3775, 0.8163], ["Ca", 0.5394, 0.0409, 0.8766], ["Ti", 0.2795, 0.6029, 0.8638], ["O", 0.2839, 0.6488, 0.6468], ["O", 0.0557, 0.1614, 0.8341], ["Ti", 0.3994, 0.9006, 0.7245], ["O", 0.1165, 0.4119, 0.7351], ["O", 0.8269, 0.1675, 0.9612], ["O", 0.2427, 0.5671, 0.9014], ["Ti", 0.4941, 0.6737, 0.6738], ["Ca", 0.9253, 0.1995, 0.8741], ["O", 0.7199, 0.9877, 0.8693], ["O", 0.3332, 0.5037, 0.6898], ["O", 0.3563, 0.1873, 0.6464], ["Ti", 0.5938, 0.5933, 0.7353], ["O", 0.0996, 0.0912, 0.7543], ["O", 0.0355, 0.2754, 0.7902], ["O", 0.8823, 0.416, 0.8059], ["O", 0.629, 0.8407, 0.9641], ["O", 0.1371, 0.796, 0.6459], ["O", 0.83, 0.2895, 0.7497], ["Ti", 0.5565, 0.5497, 0.8356], ["O", 0.9333, 0.1321, 0.7114], ["O", 0.7636, 0.2524, 0.695], ["Ca", 0.125, 0.1855, 0.9315], ["Ca", 0.5852, 0.2419, 0.7341], ["Ti", 0.9438, 0.2998, 0.718], ["O", 0.4889, 0.5003, 0.648], ["O", 0.0186, 0.9765, 0.6446], ["O", 0.6619, 0.4806, 0.7402], ["Ti", 0.1252, 0.0663, 0.8568], ["O", 0.3519, 0.3186, 0.9149], ["O", 0.0076, 0.9917, 0.9596], ["Ti", 0.1537, 0.838, 0.8271], ["Ti", 0.8537, 0.328, 0.661], ["Ti", 0.4358, 0.2673, 0.8166], ["O", 0.3199, 0.8712, 0.8027], ["O", 0.372, 0.1668, 0.9601], ["O", 0.4494, 0.7695, 0.8601], ["Ti", 0.3607, 0.9939, 0.9373], ["Ti", 0.7086, 0.8262, 0.7894], ["Ca", 0.704, 0.5206, 0.6765], ["O", 0.6206, 0.6499, 0.6969], ["O", 0.0175, 0.4163, 0.6845], ["O", 0.9877, 0.6834, 0.8193], ["O", 0.858, 0.6731, 0.9616], ["O", 0.4801, 0.1203, 0.8322], ["O", 0.1966, 0.3187, 0.6443], ["O", 0.1505, 0.9083, 0.8612], ["O", 0.5195, 0.0443, 0.6439], ["Ti", 0.3509, 0.7301, 0.7879], ["Ti", 0.4977, 0.1777, 0.6671], ["O", 0.61, 0.4034, 0.9081], ["O", 0.711, 0.6999, 0.8123], ["Ti", 0.6167, 0.8064, 0.8758], ["O", 0.3696, 0.5059, 0.8419], ["O", 0.5262, 0.4825, 0.9623], ["O", 0.0186, 0.8952, 0.7022], ["O", 0.3998, 0.8868, 0.9145], ["Ti", 0.8613, 0.2647, 0.7872], ["Ti", 0.1237, 0.6206, 0.667], ["O", 0.9733, 0.4987, 0.6403], ["Ti", 0.0691, 0.0785, 0.7164], ["Ti", 0.4375, 0.2841, 0.8872], ["Ti", 0.8274, 0.2892, 0.9365], ["Ti", 0.9937, 0.8222, 0.6626], ["O", 0.3092, 0.1999, 0.8555], ["O", 0.9619, 0.7967, 0.9089], ["O", 0.1198, 0.9809, 0.8112], ["O", 0.7134, 0.7517, 0.755], ["O", 0.834, 0.1735, 0.6441], ["O", 0.5054, 0.0027, 0.7541], ["Ti", 0.5036, 0.0589, 0.7966], ["Ti", 0.0623, 0.0948, 0.7939], ["O", 0.0534, 0.0945, 0.8883], ["O", 0.1855, 0.3717, 0.9608], ["O", 0.5344, 0.8066, 0.7961], ["O", 0.7364, 0.202, 0.9058], ["O", 0.4837, 0.0572, 0.6982], ["Ti", 0.3239, 0.337, 0.6691], ["O", 0.6815, 0.3317, 0.6464], ["O", 0.3327, 0.7222, 0.7491], ["O", 0.4803, 0.7962, 0.6981], ["O", 0.2433, 0.9065, 0.7299], ["O", 0.8325, 0.693, 0.644], ["O", 0.0043, 0.4886, 0.9575], ["O", 0.1833, 0.6854, 0.8478], ["O", 0.5619, 0.763, 0.9123], ["Ti", 0.5224, 0.3446, 0.943], ["O", 0.6945, 0.1235, 0.7999], ["O", 0.5113, 0.316, 0.6906], ["O", 0.8944, 0.4884, 0.8673], ["O", 0.2196, 0.2099, 0.6981], ["O", 0.4255, 0.1274, 0.9059], ["Ca", 0.6546, 0.0035, 0.6757], ["O", 0.6129, 0.8077, 0.6468], ["Ti", 0.2815, 0.5556, 0.725], ["Ti", 0.148, 0.4824, 0.9372], ["Ca", 0.8063, 0.5755, 0.7837], ["O", 0.1949, 0.6728, 0.7037], ["O", 0.3262, 0.6625, 0.9592], ["Ti", 0.07, 0.7522, 0.7203], ["O", 0.4119, 0.5327, 0.745], ["O", 0.0111, 0.3294, 0.9176], ["O", 0.2749, 0.2764, 0.8028], ["O", 0.6612, 0.6695, 0.8659], ["O", 0.5468, 0.3946, 0.853], ["O", 0.9796, 0.6728, 0.7505], ["O", 0.2407, 0.5511, 0.7989], ["Ca", 0.7944, 0.5966, 0.8898], ["Ti", 0.9943, 0.8262, 0.9447], ["O", 0.1835, 0.8679, 0.9573], ["Ti", 0.9983, 0.5296, 0.8379], ["Ti", 0.4856, 0.8093, 0.9418], ["O", 0.1, 0.4227, 0.8473], ["O", 0.9673, 0.6513, 0.6864], ["O", 0.4755, 0.1951, 0.7821], ["O", 0.872, 0.9903, 0.792]]}, "definitions": "The barrier for holes is the channel's valence edge less the insulator's, and that for electrons is the insulator's conduction edge less the channel's. By our own rule, the glass's valence edge passes over one filled level for every 20 anions, which in oxides usually puts it 0.2 to 0.7 eV under the highest, and with nitrogen can put it further. Its conduction edge passes over up to as many empty levels that are spread over fewer than ten atoms.", "run_times": ["r²SCAN and HSE06 on the channel's crystal (4 atoms): 11 s on 16 vCPUs (Intel Xeon).", "melt, quench and vibrations of the glass with PET-MAD, 6 runs (112 atoms): 832 to 1,968 s each on 4 vCPUs (AMD EPYC, Intel Xeon).", "r²SCAN relaxation of the glass in the DFT code, 6 runs (112 atoms): 443 to 1,408 s each on 16 vCPUs (Intel Xeon).", "levels of the glass in the DFT code, once with HSE06 and twice with dielectric-dependent PBE0, 6 runs (112 atoms): 625 to 1,072 s each on 16 vCPUs (Intel Xeon).", "melt and quench of the insulator on the channel with PET-MAD, 10 runs (289 atoms): 631 to 1,719 s each on 16 vCPUs (AMD EPYC, Intel Xeon).", "r²SCAN relaxation of the stack in the DFT code, 10 runs (379 atoms): 411 to 1,084 s each on 16 vCPUs (Intel Xeon)."]}